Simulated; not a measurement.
{"formula": "LuPd5As", "space_group": "P4/mmm", "property": "orbital make-up of the electronic states", "method": {"name": "r²SCAN, with Löwdin's projections of the states", "program": "our DFT code", "known_error": "In our tests on 61 crystals, our DFT code and VASP agreed within 0.05 eV on a centre and 1 point on a share nine times in ten, but another choice of orbitals often changes a share by 10 to 60% of itself, and typically moves a centre by 0.1 eV, or by 0.3 for an early metal's d and 0.7 for a metal's p."}, "notes": ["Our DFT code projects the states on free atoms' orbitals, made orthogonal by Löwdin's method, and our own script averages over energy, so counts and shares are approximate.", "A shell's centre is the mean energy of the middle 80% of its filled states, over all its element's atoms, and its marks are the means around their 10% and 90% points. Its count includes its share of the bonds, so a formally empty shell has one too.", "Energies are from the Fermi level, and states are counted down to −12 eV, or −17 for Lu 5d, As 4s and As 4p. A shell may have gaps between its marks, so its centre is a mean and needn't be a level. Weight in a distant band can pull a mark far out, and the centre too.", "Densities of states are of both spins, and are converged to about 5%, except beside narrow peaks and in dips. Those at the Fermi level are averaged over about 0.1 eV, so beside a steep edge they take in its tail.", "The rest of the states lies in shells that aren't named, such as most elements' outer s, or in no orbital, as between the atoms. Most metals' empty p shells aren't projected on, so their neighbours' counts and shares take in part of that weight.", "The d shell of Lu is wide enough to take in part of the neighbours' states, so its weight in the filled states and at the Fermi level can be too high.", "r²SCAN puts Lu's filled 4f levels too high, so their centre is too shallow.", "These states are calculated without spin–orbit coupling, which would split Lu 4f."], "values": {"filled_shells": {"Lu 5d": {"electrons_per_atom": 2.0, "centre_eV": -3.24, "lower_mark_eV": -5.1, "upper_mark_eV": -1.1}, "Lu 4f": {"electrons_per_atom": 14.0, "centre_eV": -4.59, "lower_mark_eV": -4.7, "upper_mark_eV": -4.3}, "Pd 4d": {"electrons_per_atom": 9.2, "centre_eV": -3.3, "lower_mark_eV": -5.1, "upper_mark_eV": -1.7}, "As 4s": {"electrons_per_atom": 1.6, "centre_eV": -12.44, "lower_mark_eV": -13.1, "upper_mark_eV": -5.5}, "As 4p": {"electrons_per_atom": 3.5, "centre_eV": -4.99, "lower_mark_eV": -6.5, "upper_mark_eV": -1.2}}, "states_at_the_fermi_level_per_eV_per_atom": 0.24, "mean_states_per_eV_per_atom_in_ranges_from_the_fermi_level": {"−1.5 to 0 eV": 0.42, "−0.3 to 0 eV": 0.22, "0 to 0.3 eV": 0.26, "0 to 1.5 eV": 0.33}, "shares_at_the_fermi_level_percent": {"Pd 4d": 49, "As 4p": 25, "Lu 5d": 5, "As 4s": 2, "the rest": 18}, "states_at_the_fermi_level_per_eV_per_atom_of_its_element": {"Lu 5d": 0.089, "Lu 4f": 0.001, "Pd 4d": 0.16, "As 4s": 0.042, "As 4p": 0.42}}, "structure": {"cell": {"a": 4.048, "c": 7.067}, "sites": [["Lu", "1a", 0, 0, 0], ["Pd", "1c", 0.5, 0.5, 0], ["Pd", "4i", 0, 0.5, 0.2893], ["As", "1d", 0.5, 0.5, 0.5]], "relaxed_in": "r²SCAN", "starting_structure": "a calculated one from the Alexandria database"}, "ground_state": {"method": "r²SCAN", "program": "our DFT code", "energy_above_hull_meV_per_atom": 0, "magnetic_order": "none"}, "notes_on_the_results": {"notes": ["Within 1.5 eV of the Fermi level the density of states, per eV and atom and averaged over about 0.1 eV, is highest (1.12) at the lower end of that range. Within 1.5 eV of the Fermi level it is lowest (0.18) at −0.65 eV."]}, "run_times": {"this_property": ["Our DFT code, r²SCAN single point with density of states (7 atoms, 405 k-points, 2,560-point k-mesh for the density of states): 56 s on 4 vCPUs (Intel Xeon)."]}}